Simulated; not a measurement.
{"formula": "CoRhAl2", "space_group": "P4/mmm", "property": "orbital make-up of the electronic states", "method": {"name": "r²SCAN, with Löwdin's projections of the states", "program": "our DFT code", "known_error": "In our tests on 61 crystals, our DFT code and VASP agreed within 0.05 eV on a centre and 1 point on a share nine times in ten, but another choice of orbitals often changes a share by 10 to 60% of itself, and typically moves a centre by 0.1 eV, or by 0.3 for an early metal's d and 0.7 for a metal's p."}, "notes": ["Our DFT code projects the states on free atoms' orbitals, made orthogonal by Löwdin's method, and our own script averages over energy, so counts and shares are approximate.", "A shell's centre is the mean energy of the middle 80% of its filled states, over all its element's atoms, and its marks are the means around their 10% and 90% points. Its count includes its share of the bonds, so a formally empty shell has one too.", "Energies are from the Fermi level, and states are counted down to −12 eV, or −17 for Al 3p. A shell may have gaps between its marks, so its centre is a mean and needn't be a level. Weight in a distant band can pull a mark far out, and the centre too.", "Densities of states are of both spins, and are converged to about 5%, except beside narrow peaks and in dips. Those at the Fermi level are averaged over about 0.1 eV, so beside a steep edge they take in its tail.", "The rest of the states lies in shells that aren't named, such as most elements' outer s, or in no orbital, as between the atoms. Most metals' empty p shells aren't projected on, so their neighbours' counts and shares take in part of that weight.", "The remaining notes are on the crystal's structure and ground state.", "r²SCAN puts the magnetic metals Cr, Fe and Co too low in energy beside many of their compounds, so one that has been made can seem unstable, most of all where that element is among its competing phases.", "r²SCAN can give a metal moments that are too large, or that the real one lacks, and can choose the wrong order."], "caution": "The crystal's structure or ground state is in some doubt; see the notes after the results.", "values": {"filled_shells": {"Co 3d": {"electrons_per_atom": 8.1, "centre_eV": -1.94, "lower_mark_eV": -3.9, "upper_mark_eV": -0.9}, "Rh 4d": {"electrons_per_atom": 8.5, "centre_eV": -3.32, "lower_mark_eV": -5.7, "upper_mark_eV": -1.5}, "Al 3p": {"electrons_per_atom": 2.2, "centre_eV": -4.44, "lower_mark_eV": -8.1, "upper_mark_eV": -1.4}}, "states_at_the_fermi_level_per_eV_per_atom": 0.22, "mean_states_per_eV_per_atom_in_ranges_from_the_fermi_level": {"−1.5 to 0 eV": 0.69, "−0.3 to 0 eV": 0.25, "0 to 0.3 eV": 0.2, "0 to 1.5 eV": 0.39}, "shares_at_the_fermi_level_percent": {"Co 3d": 37, "Rh 4d": 29, "Al 3p": 23, "the rest": 10}, "states_at_the_fermi_level_per_eV_per_atom_of_its_element": {"Co 3d": 0.33, "Rh 4d": 0.26, "Al 3p": 0.1}}, "structure": {"cell": {"a": 2.922, "c": 5.771}, "sites": [["Co", "1a", 0, 0, 0], ["Rh", "1b", 0, 0, 0.5], ["Al", "2h", 0.5, 0.5, 0.2359]], "relaxed_in": "r²SCAN", "starting_structure": "a calculated one from the Alexandria database"}, "ground_state": {"method": "r²SCAN", "program": "our DFT code", "energy_above_hull_meV_per_atom": 8, "magnetic_order": "antiferromagnetic", "kind_of_order_is_decided_in_this_method": false}, "notes_on_the_results": {"notes": ["Within 1.5 eV of the Fermi level the density of states, per eV and atom and averaged over about 0.1 eV, is highest (1.88) at the lower end of that range. Within 1.5 eV of the Fermi level it is lowest (0.19) at +0.20 eV.", "The remaining notes are on the crystal's structure and ground state.", "Learned potentials relaxed some other structures of this formula and put them higher, and DFT didn't calculate them, so one may still be lower.", "The magnetic order is undecided, since the lowest states are too close to rank with confidence."]}, "run_times": {"this_property": ["Our DFT code, r²SCAN single point with density of states (8 atoms, 432 k-points, 2,904-point k-mesh for the density of states, spin-polarised): 16 s on 16 vCPUs (AMD EPYC)."]}}